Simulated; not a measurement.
{"series": "Loss of H from SnHₙMe₄₋ₙ as a radical, in the gas", "what_changes": "the number of H ligands, n", "about": "These values are gathered from the members' own records, and the series may have further members that aren't given here. A pair of members is compared in the methods that have both. The methods disagree on it if two put it in opposite orders, each by more than any stated margin, and it's otherwise too close to tell if one is within that margin. Signs are counted likewise. A percentage is null where the mean size is within the margin. Agreement between methods doesn't show that they're right.", "quantities": [{"quantity": "the reaction's enthalpy at 298 K, in kJ/mol", "methods_and_checks": ["Single points, in Gaussian bases, on PBE0-D3(BJ) structures, with shared vibrational and spin–orbit terms. CCSD(T) is in a triple-zeta basis, with MP2's correction to quadruple zeta. A member may never have been made. The check that follows covers only the members that are marked as within it. On 36 measured main-group bond enthalpies (nearly all to H, halogens or alkyls, and none of them to Ga or In), ωB97M-V is off by a mean of 10 kJ/mol (3.1%), and passes the marks that were set beforehand."], "members": [{"member": "SnHMe3", "note": "It's within the check.", "ωB97M-V": 320.4, "PBE0-D3(BJ)": 308.3, "r²SCAN-D4": 307.9, "ωB97M(2)": 322.4, "CCSD(T)": 323.1}, {"member": "SnH2Me2", "note": "It's within the check.", "ωB97M-V": 319.5, "PBE0-D3(BJ)": 307.9, "r²SCAN-D4": 307.9, "ωB97M(2)": 321.8, "CCSD(T)": 322.3}, {"member": "SnH3Me", "note": "It's within the check.", "ωB97M-V": 318.3, "PBE0-D3(BJ)": 307.3, "r²SCAN-D4": 307.6, "ωB97M(2)": 320.8, "CCSD(T)": 321.1}], "agreement": {"margin": 4.0, "all methods": {"on_each_member's_sign": {"agree": 3, "disagree": 0}, "on_each_pair's_order": {"agree": 0, "disagree": 0, "too_close_to_tell": 3}}, "PBE0-D3(BJ) against ωB97M-V": {"on_each_member's_sign": {"agree": 3, "disagree": 0}, "on_each_pair's_order": {"agree": 0, "disagree": 0, "too_close_to_tell": 3}, "mean_difference": -11.6, "mean_absolute_difference_as_percent_of_the_mean_size": 3.6, "mean_absolute_difference_in_changes_between_members_as_percent_of_their_mean_size": null}, "r²SCAN-D4 against ωB97M-V": {"on_each_member's_sign": {"agree": 3, "disagree": 0}, "on_each_pair's_order": {"agree": 0, "disagree": 0, "too_close_to_tell": 3}, "mean_difference": -11.6, "mean_absolute_difference_as_percent_of_the_mean_size": 3.6, "mean_absolute_difference_in_changes_between_members_as_percent_of_their_mean_size": null}, "ωB97M(2) against ωB97M-V": {"on_each_member's_sign": {"agree": 3, "disagree": 0}, "on_each_pair's_order": {"agree": 0, "disagree": 0, "too_close_to_tell": 3}, "mean_difference": 2.27, "mean_absolute_difference_as_percent_of_the_mean_size": 0.7, "mean_absolute_difference_in_changes_between_members_as_percent_of_their_mean_size": null}, "CCSD(T) against ωB97M-V": {"on_each_member's_sign": {"agree": 3, "disagree": 0}, "on_each_pair's_order": {"agree": 0, "disagree": 0, "too_close_to_tell": 3}, "mean_difference": 2.77, "mean_absolute_difference_as_percent_of_the_mean_size": 0.9, "mean_absolute_difference_in_changes_between_members_as_percent_of_their_mean_size": null}}}, {"quantity": "the length of the bond that breaks, in Å", "methods_and_checks": ["Relaxed in PBE0-D3(BJ), in the DFT code. On 33 measured gas-phase bond lengths, PBE0-D3(BJ) is off by a mean of 0.009 Å (0.5%), and passes the marks that were set beforehand."], "members": [{"member": "SnHMe3", "PBE0-D3(BJ)": 1.722}, {"member": "SnH2Me2", "PBE0-D3(BJ)": 1.717}, {"member": "SnH3Me", "PBE0-D3(BJ)": 1.711}]}]}